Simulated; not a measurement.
{"formula": "K(NH3)2I", "space_group": "C2/c", "property": "band gap", "method": {"name": "HSE06, without phonons or spin–orbit coupling, but for the values that name the coupling", "program": "dft"}, "notes": ["The change that spin–orbit coupling makes to the gap is from HSE06 made self-consistent with it."], "structure": {"cell": {"a": 6.578, "b": 14.407, "c": 6.897, "beta": 120.76}, "sites": [["K", "4e", 0, 0.0028, 0.25], ["N", "8f", 0.1832, 0.1445, 0.6005], ["H", "8f", 0.0719, 0.1986, 0.5737], ["H", "8f", 0.2306, 0.34, 0.4831], ["H", "8f", 0.1923, 0.3531, 0.232], ["I", "4e", 0, 0.6146, 0.25]], "relaxed_in": "r²SCAN+rVV10", "starting_structure": "a calculated one from the Alexandria database"}, "values": {"band_gap_eV": 4.81, "gap_type": "direct", "valence_top_at": "Γ", "conduction_bottom_at": "Γ", "least_direct_gap_eV": 4.81, "band_gap_with_spin_orbit_eV": 4.57, "least_direct_gap_with_spin_orbit_eV": 4.57}, "ground_state": {"method": "r²SCAN+rVV10", "program": "dft", "energy_above_hull_meV_per_atom": 6, "band_gap_eV": 4.19, "band_gap_with_spin_orbit_eV": 3.98, "magnetic_order": "none"}, "notes_on_the_results": {"on_the_method": {"known_error": "In our tests on ten ionic halides to which it gave 4 to 6 eV, HSE06 was 1.1 to 2.6 eV narrower than the measured band gap."}}, "run_times": {"this_property": ["HSE06 single point with band energies (20 atoms, 20 k-points, bands at 3 k-points): 15 s on 16 vCPUs (Intel Xeon).", "HSE06 single point (20 atoms, 20 k-points): 13 s on 16 vCPUs (Intel Xeon).", "HSE06+SOC single point (20 atoms, 20 k-points): 72 s on 16 vCPUs (Intel Xeon).", "Together these used 27 vCPU-minutes."]}}